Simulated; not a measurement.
{"reaction": "Se(hmds)2 → Se(hmds) + hmds", "what": "Loss of hmds from bis(bis(trimethylsilyl)amido)selenium as a radical, in the gas", "ligands": {"hmds": "bis(trimethylsilyl)amido"}, "about": "Each species is calculated as one uncharged molecule in vacuum, in its lowest form found, whatever its form in a real solid, liquid or vapour. Molecules are chosen to fill series, and some have never been made.", "series": ["Loss of hmds from M(hmds)2 as a radical, in the gas", "Loss of X from SeX2 as a radical, in the gas", "Loss of hmds from Se(hmds)Z as a radical, in the gas"], "method": {"program": "The DFT code, in Gaussian basis sets, with all electrons and scalar relativity (X2C).", "structures": "Shapes, conformers and spins were searched with the learned potential OrbMol-v2. The lowest few of each spin were then relaxed in PBE0-D3(BJ), which also gave the harmonic vibrations. That used x2c-TZVPPall on C and H, and the energies' basis on other atoms.", "energies": "Single points on those structures, each with a search for lower electronic states, in x2c-TZVPPall (quadruple zeta from K on) with added diffuse functions, and with no counterpoise correction. Open shells are unrestricted, and so is a singlet where that lowers it. Each species has the spin that is lowest in ωB97M-V, which is the main method. ωB97M(2) is a double hybrid.", "thermal_terms": "An ideal gas at 1 bar, of rigid rotors with PBE0-D3(BJ)'s unscaled harmonic vibrations. The entropy of modes under about 100 cm⁻¹ is damped by Grimme's formula. Only one conformer counts, so entropies and free energies of floppy molecules are rough. All the methods share these terms, and the spin–orbit shift.", "charges_and_bond_orders": "Intrinsic charges and spin populations come from the DFT code's own form of intrinsic atomic orbitals, and bond orders are Wiberg–Mayer indices in similar orbitals.", "spin_orbit_coupling": "Only degenerate radicals' first-order lowering is counted, from their PBE0 orbitals, or for a free atom from the DFT code's built-in PBE atom."}, "check_against_measurements": "This reaction counts as unchecked, as the check had too few cases like it. On 36 measured main-group bond enthalpies (nearly all to H, halogens or alkyls, and none of them to Ga or In), ωB97M-V is off by a mean of 10 kJ/mol (3.1%), and passes the marks that were set beforehand.", "check_of_the_search": "Of 139 random reactions that were searched again, with 2.5 times the effort and other random starts, 0 of 263 species and 2 of 32 saddles came out over 4 kJ/mol lower. The largest fall in a barrier was 41 kJ/mol (13%). The reaction enthalpies moved by a mean of 0.1 kJ/mol (0.04%). That leaves out 1 whose repeat hadn't ended.", "products_less_reactants": {"enthalpy_at_298_K_kJ_per_mol": {"ωB97M-V": 236.2, "PBE0-D3(BJ)": 230.8, "r²SCAN-D4": 209.1, "ωB97M(2)": 242.8}, "agreement": "The 4 values agree on its sign. They span 34 kJ/mol, or 14% of ωB97M-V's.", "its_parts_kJ_per_mol": {"ωB97M-V electronic energy": 245.5, "spin–orbit shift": 0.0, "PBE0-D3(BJ) zero-point energy": -11.1, "heating to 298 K": 1.8}, "PBE0-D3(BJ)_entropy_at_298_K_J_per_mol_K": 249, "ωB97M-V_Gibbs_energy_at_1_bar_kJ_per_mol": {"298 K": 162, "500 K": 110, "700 K": 59}, "D3(BJ)_dispersion's_part_of_PBE0's_value_kJ_per_mol": 50.8}, "the_broken_bond_in_PBE0-D3(BJ)": {"ligand": "hmds", "distances_Å": {"Se–N": 1.857}, "bond_order": 0.93, "relaxed_force_constant_N_per_m": 277, "ligand's_intrinsic_charge_e": -0.23, "ligand's_Bader_charge_e": -0.35, "electronic_energy_to_part_the_unrelaxed_fragments_kJ_per_mol": 260, "their_relaxation_afterwards_kJ_per_mol": {"the rest": -7, "the ligand": -13}}, "ceilings_on_the_rate": {"method": "A rough ceiling, as no path was searched: the equilibrium constant, times the rate at which the two products would rejoin if every collision of hard spheres 5 Å across did so, and at most kT/h. A barrier to rejoining, a change of spin or the need to line up makes the real rate lower, perhaps by powers of ten. It's the forward rate alone, in the high-pressure limit, so a small molecule at a reactor's pressure can be far slower, and a surface far faster. The rates aren't checked against measurements, and an error of 10 kJ/mol changes one 8-fold at 300 °C. The methods share their entropies, whose error can be tenfold too, and isn't in the spread.", "200 °C": {"log10_of_the_rate_per_s": {"ωB97M-V": -3.3, "PBE0-D3(BJ)": -2.7, "r²SCAN-D4": -0.3, "ωB97M(2)": -4.0}, "spread_across_methods_in_powers_of_ten": 3.7, "in_ωB97M-V": {"set_by": "the products' parting", "ΔH_kJ_per_mol": 234, "log10_of_the_prefactor_of_exp(−ΔH/RT)_per_s": 22.6}}, "300 °C": {"log10_of_the_rate_per_s": {"ωB97M-V": 1.2, "PBE0-D3(BJ)": 1.7, "r²SCAN-D4": 3.7, "ωB97M(2)": 0.6}, "spread_across_methods_in_powers_of_ten": 3.1, "in_ωB97M-V": {"set_by": "the products' parting", "ΔH_kJ_per_mol": 233, "log10_of_the_prefactor_of_exp(−ΔH/RT)_per_s": 22.5}}, "400 °C": {"log10_of_the_rate_per_s": {"ωB97M-V": 4.4, "PBE0-D3(BJ)": 4.8, "r²SCAN-D4": 6.5, "ωB97M(2)": 3.9}, "spread_across_methods_in_powers_of_ten": 2.6, "in_ωB97M-V": {"set_by": "the products' parting", "ΔH_kJ_per_mol": 232, "log10_of_the_prefactor_of_exp(−ΔH/RT)_per_s": 22.4}}}, "species": [{"species": "Se(hmds)2", "name": "bis(bis(trimethylsilyl)amido)selenium", "formula": "C12H36N2SeSi4", "spin": "singlet", "starts_relaxed": {"by the learned potential": 48, "by DFT, until clearly higher": 2}, "in_PBE0-D3(BJ)": {"bonds_to_the_centre": [{"ligand": "hmds", "count": 2, "distances_Å": {"Se–N": 1.856}, "bond_order": 0.93, "relaxed_force_constant_N_per_m": 277, "ligand's_intrinsic_charge_e": -0.23}], "angles_degrees": {"N–Se–N": [107]}, "centre's_charge_e": {"intrinsic": 0.46, "Bader": 0.7}, "dipole_moment_D": 0.34, "highest_filled_level_eV": -5.78, "orbital_gap_eV": 5.38, "zero_point_energy_kJ_per_mol": 1204.4, "entropy_at_298_K_J_per_mol_K": 841, "strongest_harmonic_infrared_bands_[cm⁻¹,km/mol]": [[799, 186], [867, 961], [945, 809], [1270, 296], [1282, 174]], "atoms_Å": "Se 0.000 0.000 0.000; C -1.245 1.316 2.808; Si 0.617 1.152 2.778; C 1.347 2.755 3.420; C 1.065 -0.240 3.953; N 1.217 0.776 1.167; Si 2.904 0.504 0.755; C 3.337 1.414 -0.817; C 4.033 1.193 2.084; C 3.249 -1.327 0.598; H -1.615 2.098 2.145; H -1.749 0.386 2.544; H -1.534 1.579 3.830; H 0.776 3.077 4.296; H 2.387 2.648 3.727; H 1.293 3.551 2.676; H 0.585 -1.170 3.640; H 2.141 -0.420 3.993; H 0.728 -0.014 4.968; H 2.754 1.075 -1.670; H 4.396 1.280 -1.051; H 3.148 2.483 -0.692; H 3.974 2.280 2.146; H 3.853 0.779 3.077; H 5.059 0.934 1.805; H 2.582 -1.805 -0.120; H 3.113 -1.821 1.563; H 4.279 -1.500 0.274; C -2.802 2.075 -0.724; Si -1.077 2.545 -1.275; C -1.224 3.497 -2.883; C -0.269 3.706 -0.056; N -0.089 1.107 -1.488; Si 0.287 0.359 -3.035; C 1.225 1.537 -4.152; C -1.304 -0.156 -3.884; C 1.323 -1.184 -2.830; H -2.787 1.464 0.179; H -3.305 1.502 -1.508; H -3.400 2.967 -0.524; H -1.640 2.914 -3.706; H -0.266 3.910 -3.201; H -1.901 4.337 -2.703; H -0.862 4.619 0.045; H -0.155 3.263 0.931; H 0.726 3.984 -0.410; H 0.586 2.313 -4.572; H 1.649 0.971 -4.985; H 2.049 2.023 -3.626; H -1.096 -0.597 -4.862; H -1.830 -0.903 -3.284; H -1.984 0.684 -4.037; H 2.274 -0.997 -2.332; H 0.802 -1.964 -2.273; H 1.539 -1.570 -3.831"}}, {"species": "Se(hmds)", "name": "(bis(trimethylsilyl)amido)selenium", "formula": "C6H18NSeSi2", "spin": "doublet", "⟨S²⟩_in_ωB97M-V": 0.754, "starts_relaxed": {"by the learned potential": 32, "by DFT, until clearly higher": 3}, "in_PBE0-D3(BJ)": {"bonds_to_the_centre": [{"ligand": "hmds", "count": 1, "distances_Å": {"Se–N": 1.813}, "bond_order": 1.26, "relaxed_force_constant_N_per_m": 389, "ligand's_intrinsic_charge_e": -0.06}], "centre's_charge_e": {"intrinsic": 0.06, "Bader": 0.23}, "centre's_intrinsic_spin_population": 0.73, "dipole_moment_D": 1.84, "highest_filled_level_eV": -5.9, "orbital_gap_eV": 2.96, "zero_point_energy_kJ_per_mol": 600.9, "entropy_at_298_K_J_per_mol_K": 561, "strongest_harmonic_infrared_bands_[cm⁻¹,km/mol]": [[864, 155], [890, 386], [925, 408], [1271, 159], [1280, 80]], "atoms_Å": "Se 0.000 0.000 0.000; C -1.171 1.270 4.126; Si 0.169 0.564 3.029; C 1.861 1.080 3.638; C 0.037 -1.293 3.060; N -0.028 1.179 1.378; Si 0.046 2.865 0.827; C -1.313 3.188 -0.408; C 1.731 3.167 0.081; C -0.200 4.022 2.279; H -1.057 2.339 4.305; H -1.145 0.766 5.096; H -2.158 1.100 3.689; H 2.025 0.729 4.660; H 2.639 0.647 3.005; H 1.991 2.164 3.635; H -0.922 -1.636 2.669; H 0.123 -1.628 4.098; H 0.824 -1.772 2.476; H -1.321 4.247 -0.680; H -2.289 2.943 0.017; H -1.178 2.599 -1.314; H 1.817 4.193 -0.284; H 1.905 2.490 -0.757; H 2.518 3.004 0.821; H -1.210 3.953 2.685; H -0.059 5.046 1.921; H 0.510 3.861 3.090"}}, {"species": "hmds", "name": "bis(trimethylsilyl)aminyl radical", "formula": "C6H18NSi2", "smiles": "C[Si](C)(C)[N][Si](C)(C)C", "spin": "doublet", "⟨S²⟩_in_ωB97M-V": 0.754}], "run_times": ["search over shapes, conformers and spins, with the learned potential OrbMol-v2, 3 runs (27 to 55 atoms): 36 to 605 s each on 4 vCPUs (AMD EPYC, Intel Xeon).", "PBE0-D3(BJ) relaxations and vibrations, in the DFT code (55 atoms): 791 s on 32 vCPUs (AMD EPYC).", "single points in four functionals, with PBE0's charges and bond orders, in the DFT code (55 atoms): 346 s on 32 vCPUs (AMD EPYC).", "PBE0-D3(BJ) relaxations and vibrations, in the DFT code (28 atoms): 431 s on 16 vCPUs (AMD EPYC).", "single points in four functionals, with PBE0's charges and bond orders, in the DFT code (28 atoms): 404 s on 16 vCPUs (Intel Xeon).", "PBE0-D3(BJ) relaxations and vibrations, in the DFT code (27 atoms): 251 s on 8 vCPUs (AMD EPYC).", "single points in four functionals, with PBE0's charges and bond orders, in the DFT code (27 atoms): 218 s on 8 vCPUs (AMD EPYC).", "PBE0-D3(BJ) single points of the two unrelaxed fragments, in the DFT code (28 atoms): 35 s on 16 vCPUs (AMD EPYC)."]}